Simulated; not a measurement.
{"formula": "CaZr2TeO8", "space_group": "Cmmm", "property": "lattice thermal conductivity", "of": {"temperature_K": 300}, "method": {"name": "the phonons' Boltzmann equation with three-phonon, four-phonon and isotope scattering, and wave-like tunnelling between branches, on forces from r²SCAN", "program": "The DFT code, phono3py 4.13 and FourPhonon 1.3, with our own scripts for the force constants", "known_error": "In our test of r²SCAN near 300 K on 44 crystals that are bonded in three dimensions, it lay typically 13% above single crystals' measured values and 50% above polycrystals', and one in ten was off by a factor of 2."}, "notes": ["The conductivity is a mean over directions, for the perfect lattice as it is at 0 K, whether or not that survives to this temperature.", "The force constants were fitted to the forces in 118 randomly displaced supercells, with Born charges found by perturbation theory with r²SCAN.", "The strongest bonds set the cubic forces' share, which says little of a loosely held atom.", "The carriers' medians are weighted by the heat that each mode carries, and that of the free path needn't be the product of the other two. These medians follow whichever modes still carry the heat, so more scattering can raise them.", "Branches are counted from the lowest at each wavevector.", "The phonons' mesh has 686 wavevectors, and a listed mode's share of the heat is that of all its equivalent wavevectors together. The modes nearest Γ also stand for the longer waves that the mesh misses, so their shares, and those of the lowest frequencies, depend on the mesh.", "Tunnelling between branches is in the conductivity, and is left out of the shares of the heat and of the medians.", "The crystal is taken as perfectly ordered, and any mixing of its elements on one kind of site, as in a solid solution, would usually lower the conductivity, and greatly if their masses differ widely.", "An element's sites are numbered in the order in which the structure lists them.", "Wavevectors q are in the reciprocal axes of the conventional cell.", "The values leave out spin–orbit coupling.", "The remaining notes are on the crystal's structure and ground state.", "The gap in r²SCAN is typically 20 to 30% too narrow, by our tests."], "values": {"conductivity_W_per_m_K": 10, "conductivity_by_axis_W_per_m_K": {"a": 12, "b": 8.7, "c": 10}, "isotopically_pure_conductivity_W_per_m_K": 11, "conductivity_in_100_nm_grains_W_per_m_K": 6.8, "conductivity_by_axis_within_one_100_nm_grain_W_per_m_K": {"a": 7.9, "b": 6.1, "c": 6.5}, "frequency_below_which_heat_is_carried_in_100_nm_grains_cm-1": {"50%": 103, "90%": 287}, "percent_of_heat_by_the_lowest_three_branches_in_100_nm_grains": 55, "lattice_thermal_diffusivity_mm2_per_s": 4.3, "isochoric_heat_capacity_MJ_per_m3_K": 2.44, "heat_carriers": {"median_free_path_nm": 41, "median_speed_km_per_s": 3.8, "median_lifetime_ps": 8.4, "percent_of_heat_capacity_that_carries_half_the_heat": 1.1}, "frequency_below_which_heat_is_carried_cm-1": {"50%": 82, "90%": 221}, "percent_of_heat_by_frequency_cm-1": {"0 to 50": 20, "50 to 100": 43, "100 to 150": 15, "150 to 200": 9, "200 to 250": 4, "250 to 300": 2, "300 to 350": 1, "over 350": 5}, "percent_of_heat_by_branch": {"1": 27, "2": 23, "3": 18, "4": 2, "5": 5, "6": 5, "7 to 36": 20}, "modes_that_carry_the_most_heat": [{"branch": 3, "at": "q = (1/7, 1/7, 0)", "equivalent_wavevectors": 4, "frequency_cm-1": 67, "speed_km_per_s": 7.2, "lifetime_ps": 24, "percent_of_heat": 3.0}, {"branch": 3, "at": "q = (0, 0, 1/7)", "equivalent_wavevectors": 2, "frequency_cm-1": 61, "speed_km_per_s": 8.3, "lifetime_ps": 28, "percent_of_heat": 2.9}, {"branch": 2, "at": "q = (0, 0, 1/7)", "equivalent_wavevectors": 2, "frequency_cm-1": 30, "speed_km_per_s": 4.1, "lifetime_ps": 110, "percent_of_heat": 2.8}, {"branch": 3, "at": "q = (1/7, 1/7, 1/7)", "equivalent_wavevectors": 8, "frequency_cm-1": 88, "speed_km_per_s": 7.3, "lifetime_ps": 11, "percent_of_heat": 2.6}, {"branch": 1, "at": "q = (0, 1/7, 1/7)", "equivalent_wavevectors": 4, "frequency_cm-1": 35, "speed_km_per_s": 3.7, "lifetime_ps": 66, "percent_of_heat": 2.2}, {"branch": 1, "at": "q = (0, 1/7, 0)", "equivalent_wavevectors": 2, "frequency_cm-1": 19, "speed_km_per_s": 2.8, "lifetime_ps": 210, "percent_of_heat": 2.2}, {"branch": 1, "at": "q = (1/7, 1/7, 1/7)", "equivalent_wavevectors": 8, "frequency_cm-1": 49, "speed_km_per_s": 3.9, "lifetime_ps": 32, "percent_of_heat": 2.2}, {"branch": 3, "at": "q = (1/7, 0, 1/7)", "equivalent_wavevectors": 4, "frequency_cm-1": 82, "speed_km_per_s": 7.9, "lifetime_ps": 13, "percent_of_heat": 2.0}], "heat_capacity_weighted_anharmonic_linewidth_percent_of_frequency": 2.8, "that_linewidth_without_four_phonon_scattering_percent": 1.7, "cubic_forces_at_classical_thermal_displacements_percent_of_harmonic": 14, "four_phonon_percent_of_heat_carrying_phonons_scattering": 12, "tunnelling_percent_of_conductivity": 4}, "structure": {"cell": {"a": 6.759, "b": 6.889, "c": 6.605}, "sites": [["Ca", "2a", 0, 0, 0], ["Zr", "4l", 0, 0.5, 0.2442], ["Te", "2d", 0, 0, 0.5], ["O", "4i", 0, 0.3204, 0], ["O", "4j", 0, 0.285, 0.5], ["O", "8o", 0.195, 0, 0.2894]], "relaxed_in": "r²SCAN", "starting_structure": "a calculated one from the Alexandria database"}, "ground_state": {"method": "r²SCAN", "program": "dft", "energy_above_hull_meV_per_atom": 63, "magnetic_order": "none"}, "notes_on_the_results": {"notes": ["The conductivity would be 19% higher without four-phonon scattering, and unchanged in the relaxation-time approximation.", "Our own correction for the longest sound waves, which phono3py's mesh samples poorly, gives 13% of the conductivity.", "The grains' walls are taken to scatter every phonon. The conductivity in grains includes 0.41 W/(m K) of tunnelling, which was calculated again with the walls' scattering added to the modes' widths. The values by axis within one grain include tunnelling.", "Tunnelling isn't calculated again for the mean values without four-phonon scattering and with one isotope of each element, but is held at 0.40 W/(m K).", "By the fitted force constants, the lowest optical mode at Γ is 102 cm⁻¹, with 100% of its kinetic energy on O (42% on O3 and 35% on O1); and the lowest mode of the waves that double the cell, at q = (1, 0, 1/2), is 66 cm⁻¹, moving the atoms mostly along b, with 68% of its kinetic energy on Zr, 18% on O and 15% on Ca. A mode can be low because its atoms are heavy, so these shares needn't show which atom is held most loosely.", "A separate calculation of its harmonic spectrum, by frozen waves, found no imaginary mode at its own wavevectors."]}, "run_times": {"this_property": ["Drawing of randomly displaced supercells: 1 s on 4 vCPUs (AMD EPYC).", "r²SCAN single point, 44 runs: from 5 s (60 atoms, 6 k-points) to 22 s (60 atoms, 12 k-points) on 16 vCPUs (Intel Xeon), summing to 7.3 min.", "r²SCAN single point, 78 runs: from 7 s (36 atoms, 6 k-points) to 30 s (48 atoms, 2×2×2 k-mesh) on 4 vCPUs, summing to 22 min.", "r²SCAN DFPT permittivity and Born charges with their ground state (12 atoms, 72 k-points, further k-points of its own for the field's response): 7 s on 16 vCPUs (AMD EPYC).", "phono3py and FourPhonon, phonon Boltzmann transport with three-phonon scattering and randomly sampled four-phonon processes, after a fit of force constants to given forces (12 atoms, 686 three-phonon q-points): 3.7 min on 16 vCPUs (Intel Xeon).", "Together these used 4.4 vCPU-hours."]}}